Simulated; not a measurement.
{"formula": "HfO2", "space_group": "Pbca", "property": "point defect", "of": {"defect": "C on O's site", "site": ["O", "8c", 0.1275, 0.7102, 0.3742]}, "method": {"name": "r²SCAN supercell at one k-point, searched from several starting structures in PBEsol, corrected for its size, and set against HSE06's band edges, with the energies of the states that are stable or nearly so from a larger supercell of 192 atoms", "program": "VASP 6.6.1, with our DFT code for the band edges and the permittivity, and pydefect 0.10.1 for the correction", "known_error": "Twenty-four acceptors' levels were 0.26 eV from measured ones on average, and mostly too deep; formation energies were 0.5 eV off for Schottky and Frenkel pairs, nearly all in halides, and a like calculation of neutral oxygen vacancies was 0.8 eV off; those tests had no larger supercell, with which 21 acceptors' error fell from 0.22 to 0.16 eV."}, "notes": ["The remaining notes are on the crystal's structure and ground state.", "The measured crystal that matches it was made under high pressure, and may be only metastable at normal pressure.", "A real form can lie above another if it is made at high pressure or temperature. DFT can also misrank two forms, as r²SCAN puts rutile above anatase, and hcp Co above bcc.", "The gap in r²SCAN is typically 20 to 30% too narrow, by our tests."], "caution": "Some of these results are doubtful; see the notes after them.", "structure": {"cell": {"a": 5.063, "b": 10.012, "c": 5.23}, "sites": [["Hf", "8c", 0.2453, 0.1155, 0.0351], ["O", "8c", 0.0023, 0.0229, 0.7385], ["O", "8c", 0.1275, 0.7102, 0.3742]], "relaxed_in": "r²SCAN", "starting_structure": "a measured one from the Crystallography Open Database"}, "values": {"host_band_gap_eV": 5.97, "stable_charges": null, "transition_levels": [{"charges": "+4/+3", "above_valence_band_eV": 2.24, "below_conduction_band_eV": 3.73}, {"charges": "+3/+1", "above_valence_band_eV": 2.81, "below_conduction_band_eV": 3.16}, {"charges": "+1/0", "above_valence_band_eV": null, "below_conduction_band_eV": null}, {"charges": "0/-1", "above_valence_band_eV": null, "below_conduction_band_eV": null}, {"charges": "-1/-2", "above_valence_band_eV": 3.77, "below_conduction_band_eV": 2.2}], "formation_energy_with_fermi_level_at_valence_band_top_eV": {"+4": -6.28, "+3": -4.04, "+2": -1.21, "+1": 1.58, "0": null, "-1": 7.53, "-2": 11.3}, "formation_energy_with_fermi_level_in_mid_gap_eV": null, "growth_for_these_energies": {"favours_the_defect": "most", "chemical_potentials_from_elements_at_0_K_eV": {"C": 0.0, "O": -4.59}, "in_equilibrium_with": ["elemental C", "solid HfC from the Materials Project"]}, "unpaired_electrons": {"+4": 0, "+3": 1, "+1": 1, "0": 0, "-1": 1, "-2": 0}, "capture_of_a_carrier": {"charge_before": 3, "captures": "electron", "zero_phonon_line_eV": 3.14, "relaxation_energy_eV": 1.1, "mean_phonon_energy_meV": null, "huang_rhys_factor": null, "classical_barrier_to_nonradiative_capture_eV": null, "emission_peak_if_radiative_eV": 2.04, "emission_width_at_300_K_eV": 0.75}}, "ground_state": {"method": "r²SCAN", "program": "our DFT code", "energy_above_hull_meV_per_atom": 15, "magnetic_order": "none"}, "notes_on_the_results": {"notes": ["Charges from +4 to −2 were calculated, in a supercell of 96 atoms whose images lie 10.5 Å apart. There, at one mean-value k-point, away from Γ, VASP relaxed 100 defect structures with PBEsol, and then, with r²SCAN, the best at each charge that the defect held. A relaxation stops, often at its first step in the second functional, once it is predicted to gain under 4 meV more in the first or 8 meV in the second, and that gain is counted. One that runs out of steps may have up to 50 meV left. The size correction (after Kumagai and Oba) uses a static permittivity of 19 to 23 by axis. Each of two sites of O had its own search through the charges. The numbers here are for the site O2, on which the defect costs least in r²SCAN, to within 0.05 eV, at a charge of +1.", "Aligned by the mean electrostatic potential, HSE06's valence-band top lies 0.72 eV below r²SCAN's, and its conduction-band bottom 0.46 eV above r²SCAN's, whose gap is 4.79 eV with the supercell's settings. These values leave out spin–orbit coupling, which hardly changes the ground state's gap. Unless it is said below, a deep level stays put while those edges move, so its depth changes by that edge's shift.", "With r²SCAN, VASP also relaxed the states that are stable or nearly so in a larger supercell, of 192 atoms whose images lie 14.2 Å apart, and corrected them likewise. That changed their energies by +0.17 eV at +4, +0.06 eV at +3, −0.01 eV at +2, +0.01 eV at +1, +0.05 eV at 0, −0.01 eV at −1, −0.01 eV at −1 with the hole trapped and −0.04 eV at −2. The results include those changes, while the structures, the relaxation that follows a capture and any other state's energy are the first cell's. Counting from the valence-band top, the first cell alone gave (+4/+3) at 2.35 eV; (+3/+1) at 2.83 eV; (+1/−1) at 2.99 eV; (−1/−2) at 3.80 eV. Not all of that is settled. A still larger cell might move (+4/+3) by up to as much again, either way.", "The level (+3/+1) takes more than one electron at once, but there the charge +2 lies 0.02 eV higher, so near that a negative U isn't shown.", "At a charge of −2, it has 3 Hf at 2.03 to 2.10 Å, where O had 3 Hf at 2.04 to 2.16 Å. At a charge of −1, with one unpaired electron and 59% of the atoms' spin on one C, it has 3 Hf at 2.10 to 2.20 Å, where O had 3 Hf at 2.04 to 2.16 Å. At a charge of +1, with one unpaired electron and 49% of the atoms' spin on one C, it has 1 O at 1.44 Å and 2 Hf at 2.16 to 2.22 Å, where O had 3 Hf at 2.04 to 2.16 Å (of which 1 Hf is now 2.46 Å away), and lies 0.6 Å off the site, and one O atom has moved 0.8 Å towards the defect's site. At a charge of +3, with one unpaired electron and 44% of the atoms' spin on one C, it has 2 O at 1.40 Å and 2 Hf at 2.21 to 2.28 Å, where O had 3 Hf at 2.04 to 2.16 Å (of which 1 Hf is now 3.82 Å away), and lies 1.5 Å off the site. At a charge of +4, it has 2 O at 1.32 Å, where O had 3 Hf at 2.04 to 2.16 Å (of which 3 Hf are now 2.24 to 4.16 Å away), and lies 1.9 Å off the site.", "At a charge of +2 it or the atoms near it can rearrange, but the best such structure that was found misses being stable by 0.02 eV where it comes nearest: it has 2 O at 1.46 to 1.51 Å, where O had 3 Hf at 2.04 to 2.16 Å (of which 3 Hf are now 2.24 to 3.82 Å away), and lies 1.6 Å off the site.", "At a charge of +3 the defect can capture an electron from the conduction-band bottom, which frees 3.14 eV. The atoms then rearrange, by 12.0 amu^½ Å in mass-weighted distance, and give 1.10 eV to phonons, so the emission peaks at 2.04 eV. Of that relaxation, 0.29 eV is the correction for the cell's size, mostly for the ions' polarisation beyond it. The motion and its forces are only those within the cell. An atom moves by 1.5 Å or more, so that distance is too long if a like site lies nearer. By the forces that set off that motion, the phonons' mean energy is 86 meV, and so the Huang–Rhys factor is 13. That makes the band 0.72 eV wide at half its height in the cold, and 0.75 eV at 300 K. The two states' parabolas cross 0.94 eV up, which is the classical barrier to capture without light. Any error in HSE06's gap passes into these energies. This capture is at the level (+3/+2), 2.83 eV above the valence-band top and 3.14 eV below the conduction-band bottom. That isn't among the levels above, since the state at a charge of +2 misses being stable by 0.02 eV where it comes nearest. In that state, it has 2 O at 1.46 to 1.51 Å, where O had 3 Hf at 2.04 to 2.16 Å (of which 3 Hf are now 2.24 to 3.82 Å away), and lies 1.6 Å off the site. One pair of parabolas doesn't describe so long a move, so the phonons' energy, the Huang–Rhys factor and the barrier can't be trusted. In our tests in GaN, this method's emission peaks were 0.15 to 0.9 eV too low.", "The levels on the other site are only for information, and are from r²SCAN's energies in the first supercell, counted from HSE06's valence-band top. On O1 it costs 0.02 eV more in mid-gap, and has (+4/+3) at 2.63 eV; (+3/−1) at 2.96 eV; (−1/−2) at 3.27 eV.", "The closed shell at a charge of 0 came out unstable beside a stable open one, from whose structure it wasn't started. So a lower form or spin of it may have been missed, and its energy and levels aren't settled. That charge may be the lowest in mid-gap, so the energy there isn't settled.", "These numbers aren't settled, and are only for information. The charges that came out stable are +4, +3, +1, −1 and −2. With the Fermi level at the valence-band top, the formation energy came out at 4.83 eV at a charge of 0. Counted from the valence-band top, the runs put the level (+1/−1) at 2.97 eV. In mid-gap the formation energy came out at 4.54 eV.", "O₂ is taken as no richer than at 1000 K and 1 bar, and all else is at 0 K. With the Fermi level less than 1.57 eV above the valence-band top, or less than 0.32 eV below the conduction-band bottom, its energy is below zero, so it would form until it had pushed the Fermi level back.", "Its structure at a charge of 0 isn't described here, and may differ by bonds that are broken or made. No charge more positive than +4 was calculated, though it may reach one, so a level may be missing, and the formation energy too high. Only the nearest neighbours are listed, so longer bonds may be left out. An element's sites are numbered in the order in which the structure lists them. HSE06 often makes so wide a gap too narrow, by a few tenths of an eV or, in the widest, by over 2 eV, so levels may lie further from one edge or both than is given, and one just inside the true gap may be missed. The edges' error also passes into the formation energies of charged states, and of those with a shallow or localised carrier.", "The remaining notes are on the crystal's structure and ground state.", "The crystal lies 15 meV per atom above another structure of this formula, a measured one (COD 1528988) in space group P2_1/c."]}, "run_times": {"this_property": ["Our DFT code, r²SCAN single point (24 atoms, 48 k-points): 27 s on 4 vCPUs (AMD EPYC 7R43).", "Our DFT code, HSE06 single point with band energies (24 atoms, 18 k-points, bands at 8 k-points): 4.3 min on 16 vCPUs (Intel Xeon).", "Our DFT code, r²SCAN single point with band energies (24 atoms, 64 k-points, bands at 4 k-points): 20 s on 4 vCPUs (AMD EPYC).", "Our DFT code, r²SCAN DFPT Γ-point phonons, permittivity and Born charges with their ground state (24 atoms, 48 k-points, further k-points of its own for the field's response): 2.5 min on 4 vCPUs (AMD EPYC 9R05).", "pydefect, finite-size charge corrections, 107 runs: 2 to 5 s each on 4 vCPUs, summing to 4.9 min.", "Its runs, timed or not, include those on the perfect crystal, and any on an element, but not those behind its hull of competing phases."]}}